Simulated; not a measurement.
{"formula": "Na5PuO6", "space_group": "C2/m", "property": "effective masses", "method": {"name": "r²SCAN without spin–orbit coupling or phonons, as the bare bands' conductivity masses, averaged over each edge's carriers at 300 K", "program": "The DFT code and BoltzTraP2 26.3.1"}, "notes": ["A carrier's mass is the harmonic mean over directions.", "The distance to the next band is the least at one k-point, among the states within 0.1 eV of the edge.", "A density-of-states mass is that of one band with both spins which would hold as many carriers.", "The moments are held in their order, which a real crystal may have lost at 300 K. Another order, even of nearly the same energy, can halve or double a heavy mass.", "In reality an actinide's 5f bands are much changed by spin–orbit coupling and by correlation, which are left out, so the figures for any edge that is made of them are only a rough guide.", "Coordinates of k are in the reciprocal axes of the conventional cell.", "The remaining notes are on the crystal's structure and ground state.", "A partly filled 5f shell has several states in r²SCAN, and a calculation can end in one that is up to 0.1 eV per atom above the lowest, with another gap and another ranking of the magnetic orders.", "r²SCAN puts the filled 5f levels of plutonium too high and the empty ones too low, so the real gap may be much wider than r²SCAN's, as it was by 1.5 to 2 eV in our tests of three dioxides.", "With spin–orbit coupling a gap in r²SCAN is usually too narrow, so it needn't be nearer the real one than the gap without.", "r²SCAN can choose the wrong magnetic order, or give one to a crystal that really has none."], "caution": "Some of these results are doubtful; see the notes after them.", "values": {"electron_mass_mₑ": 11, "electron_masses_by_direction_mₑ": {"along b": 8.0, "at 7° from the normal to the bc plane": 11, "at 7° from c": 22}, "electron_density_of_states_mass_mₑ": 5.7, "effective_density_of_conduction_states_at_300_K_per_cm3": 3.4e+20, "conduction_bottom_at": "zone-boundary point k = (0, 0, 0.5)", "distance_to_the_next_conduction_band_of_its_spin_eV": 0.02, "distance_to_the_conduction_bottom_of_the_other_spin_eV": 0.16, "hole_mass_mₑ": 4.4, "hole_masses_by_direction_mₑ": {"at 29° from c": 2.3, "at 29° from the normal to the bc plane": 7.8, "along b": 9.0}, "hole_density_of_states_mass_mₑ": 5.1, "effective_density_of_valence_states_at_300_K_per_cm3": 2.9e+20, "valence_top_at": "near k = (0.36, 0, −0.48)", "distance_to_the_next_valence_band_of_its_spin_eV": 0.07, "distance_to_the_valence_top_of_the_other_spin_eV": 0.13}, "structure": {"cell": {"a": 5.769, "b": 9.918, "c": 5.698, "beta": 110.42}, "sites": [["Na", "2a", 0, 0, 0], ["Na", "4g", 0, 0.3249, 0], ["Na", "4h", 0, 0.1669, 0.5], ["Pu", "2d", 0, 0.5, 0.5], ["O", "4i", 0.2898, 0, 0.7108], ["O", "8j", 0.218, 0.3556, 0.7234]], "relaxed_in": "r²SCAN", "starting_structure": "a calculated one from the Open Quantum Materials Database"}, "ground_state": {"method": "r²SCAN", "program": "dft", "energy_above_hull_meV_per_atom": 0, "magnetic_order": "ferromagnetic", "kind_of_order_is_decided_in_this_method": false}, "notes_on_the_results": {"notes": ["The remaining notes are on the crystal's structure and ground state.", "The ground state's moments on plutonium are the spins alone, without the orbital moments that spin–orbit coupling brings. The real moments on plutonium, and their order, may be quite different, or they may vanish.", "The magnetic order is undecided, since the lowest states are too close to rank with confidence.", "The gap depends on the order: in r²SCAN and on the same k-points, another state, with opposed spins and no net moment, has a gap that is 0.07 eV wider."], "on_the_method": {"known_error": "We have no test on magnets or on bands as narrow as its electrons' and holes', whose masses depend strongly on the functional, and whose real carriers often hop as small polarons."}}, "run_times": {"this_property": ["r²SCAN single point with band energies, 5 runs (12 atoms, 294 k-points, spin-polarised): from 16 s (bands at 1 k-point) to 24 s (bands at 116 k-points) on 16 vCPUs (AMD EPYC), summing to 1.8 min.", "BoltzTraP2, band interpolation and Boltzmann transport (12 atoms, 18 bands, 370 irreducible k-points): 13 s on 4 vCPUs (AMD EPYC).", "Together these used 29 vCPU-minutes."]}}